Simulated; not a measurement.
{"formula": "NbOF3", "space_group": "P-42_1m", "property": "spin–orbit splittings at the band edges", "method": {"name": "r²SCAN with spin–orbit coupling", "program": "dft", "known_error": "In our tests on 11 semiconductors with no atom heavier than tellurium, r²SCAN's split-off energies were typically 5% under the measured ones (in Carrier and Wei, arXiv:cond-mat/0403409), while its gaps are usually too narrow, and its spin splittings have had only one test against measurement (Sakano et al., arXiv:1205.3005)."}, "notes": ["The bands, and so the gap, were made self-consistent with spin–orbit coupling, with no atom moved.", "Coordinates of k are in the reciprocal axes of the conventional cell.", "The remaining notes are on the crystal's structure and ground state.", "In a wide-gap oxide of Ti, V, Nb, Ta, Mo or W, the gap in r²SCAN+rVV10 is typically 0 to 15% below the measured edge of absorption, by our tests."], "structure": {"cell": {"a": 8.292, "c": 3.85}, "sites": [["Nb", "4e", 0.1462, 0.6462, 0.2062], ["O", "4e", 0.1284, 0.6284, 0.7421], ["F", "4e", 0.3961, 0.8961, 0.7545], ["F", "8f", 0.1341, 0.1221, 0.7513]], "relaxed_in": "r²SCAN+rVV10", "starting_structure": "a calculated one from the Open Quantum Materials Database"}, "values": {"r²SCAN_gap_without_the_coupling_eV": 4.44, "r²SCAN_gap_with_the_coupling_eV": 4.44, "valence_top_at": "near k = (0.46, 0.46, 0.1)", "conduction_bottom_at": "Γ", "valence_spin_splitting_meV": 0, "conduction_spin_splitting_meV": 0, "conduction_spin_splitting_coefficient_α_eV_Å": "under 0.05"}, "ground_state": {"method": "r²SCAN+rVV10", "program": "dft", "energy_above_hull_meV_per_atom": 61, "magnetic_order": "none"}, "notes_on_the_results": {"notes": ["Without the coupling, neither edge is a threefold level that lies clear of the other bands, so no split-off energy is given.", "Spins at the valence edge: the band's two branches lie within 1 meV of each other. The edge lies 0.176 Å⁻¹ from M, where time reversal makes them meet, and 57 meV higher than the band there. That is more than the splitting, so the edge has been moved by something else, and no linear coefficient describes it.", "Spins at the conduction edge: the band's two branches lie within 1 meV of each other. Near Γ they have no splitting that is linear in k, or one with a coefficient under 0.05 eV Å. The fit gives about 0.007, which is too small to be resolved here.", "The remaining notes are on the crystal's structure and ground state.", "The crystal lies 61 meV per atom above another structure of this formula, one from our own calculations in space group Cmcm."]}, "run_times": {"this_property": ["r²SCAN single point, 2 runs (20 atoms): 10 s (32 k-points) and 20 s (160 k-points) on 4 vCPUs (Intel Xeon).", "r²SCAN single point with band energies, 2 runs (20 atoms, 32 k-points): 11 s (bands at 34 k-points) and 16 s (bands at 15 k-points) on 4 vCPUs.", "r²SCAN+SOC single point with band energies (20 atoms, 32 k-points, with a search for the band edges over many further k-points): 39 s on 16 vCPUs (AMD EPYC).", "Together these used 14 vCPU-minutes."]}}